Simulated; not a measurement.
{"what": "Modifying a surface, as before an etch: added Br, on bare Pd(100)", "coverage": "8 Br atoms in the cell, which is 6.6 per nm², or 1/2 for each (1×1) cell of the unreconstructed face", "series": "The coverage changes, through 1, 4, 8, 12 and 16 in the cell.", "method": "Plane-wave PAW DFT in our DFT code, with a smooth cutoff centred on 570 eV, a Γ-centred 3×3 mesh, a dipole correction, and Gaussian smearing of 0.2 eV, extrapolated to zero. Slabs and gases were relaxed in r²SCAN+rVV10. RPBE and rev-vdW-DF2 are single points on the r²SCAN+rVV10 structures and lattice, and of those only rev-vdW-DF2 has dispersion. The cell keeps the untreated lattice, so a modified layer can be strained. Energies have no zero-point, thermal or spin–orbit terms, and none is a barrier. Each slab's energy had a search for lower electronic states, spin-polarised ones included. Each gas is the lowest of a few shapes, in each functional's own lowest spin, which needn't be the measured ground state.", "starting_surface": "Pd₈₀, over 121.1 Å². The slab was cut from the bulk crystal, with 5 atomic layers. The lowest 2 are held at the bulk's places.", "search": "Basin hopping with short anneals, on the learned potentials PET-MAD-XS and PET-MAD-S (1.6), which have no spin, tried 22,425 structures, with the added atoms on the surface, in its bonds and beneath it. The lowest structures with other added elements were also tried here, first on a learned potential. The surface's own atoms could move, but none was added or lost. A structure didn't count if a molecule had come off, if two like added atoms had bonded, if one lay among the held atoms, or if it stood over 6 Å above the starting top. DFT calculated 16 of them and relaxed 7, with PET-MAD-S choosing the optimiser's steps. The lowest in this cell needn't be the real surface's form, nor one that it can reach.", "known_errors": "This kind's check against measurements passed for structures, and missed for energies and levels. In r²SCAN+rVV10, 25 bond lengths of adatoms on metals, Si and Ge were off by a mean 1.3% (0.03 Å), and the commonest site was right in all 30 layers, though for I on Ni(100) the lowest structure was a rebuilt one, and not the measured overlayer. It overbound H, O, Cl and I on metals by a mean 12% of the bond to the free atom (0.41 eV in 14 cases, against a mark of 8%), and by 28% in the four with a halogen. On those 14, rev-vdW-DF2 erred by 12% and RPBE by 5%. They take the lowest calculated coverage, which can be below the measured one. In r²SCAN+rVV10, eight changes of a work function, ionisation energy or electron affinity were off by a mean 38% (0.51 eV, against a mark of 25%), and 11 of 12 measured signs were right. The largest error was 87% (2.6 eV), for O on diamond, where the search found a rebuilt layer that the real surface needn't have. Against nine measured enthalpies of reactions among main-group gases, the bare electronic energies were off by a mean 2% (0.16 eV) in r²SCAN+rVV10, 8% in RPBE, 5% in rev-vdW-DF2 and 2% in HSE06. Against four of tungsten's fluorides, which also lack spin–orbit coupling, r²SCAN+rVV10 overbound by a mean 7% (0.9 eV). Removal energies haven't been checked against measurements, and aren't etch rates. They can jump by several eV between coverages, with how well the hole heals. Of about 1,600 whose remaining atoms another calculation also reached, a fifth were over 10% lower with the rest in its lowest known form. RPBE's removal energies can be far below the others'. In one test each on Si, TiN and HfO₂, relaxing the slabs in RPBE at its own volume raised them by 1, 5 and 19% (up to 0.65 eV), which closed under a fifth of that difference. A second search, twice as hard and from another seed, ended over 0.05 eV a cell above or below the first in 3 of 78 plain overlayers, and in 33 of 76 rebuilt layers. Those 33 differed by a median 3% of the mean reaction energy (0.04 eV), and four by over 10%. On the same structures and one k-point, VASP differed from our DFT code by a mean 0.7% in both 173 reaction energies (0.01 eV) and 100 removal energies (0.03 eV).", "doubts": ["Some of these results are doubtful; see the notes after them."], "lowest_structure_in_r²SCAN+rVV10": "The added atoms lie on the surface, and break none of its back bonds.", "reaction_energies_eV (negative is downhill)": [{"reaction": "1/2 Br₂(g) → Br(surface)", "mean_from_the_starting_surface": {"r²SCAN+rVV10": -2.11, "RPBE": -1.15, "rev-vdW-DF2": -1.77}, "methods_on_its_sign": "they agree", "mean_from_4_to_8_in_the_cell": {"r²SCAN+rVV10": -1.73, "RPBE": -0.72, "rev-vdW-DF2": -1.36}}, {"reaction": "Br(g) → Br(surface)", "mean_from_the_starting_surface": {"r²SCAN+rVV10": -3.28, "RPBE": -2.27, "rev-vdW-DF2": -3.01}, "methods_on_its_sign": "they agree"}, {"reaction": "HBr(g) → Br(surface) + 1/2 H₂(g)", "mean_from_the_starting_surface": {"r²SCAN+rVV10": -1.59, "RPBE": -0.68, "rev-vdW-DF2": -1.33}, "methods_on_its_sign": "they agree"}], "taking_off_an_atom": {"about": "The energy to take one atom of the surface into the gas, alone or with ligands from within 5 Å. PET-MAD-S ranked up to 12 unlike atoms that have enough within that reach, mostly with only their own and the nearest others, and DFT relaxed what the easiest of those left behind. That had no further search, so each value is an upper bound on its reaction's energy in this cell. A lone atom was taken from a modified site. Bonds and moves are net changes, since a like atom can drop into the hole. Only these products were tried.", "from_this_surface": [{"leaves_as": "Pd(g)", "its_unpaired_electrons_in_r²SCAN+rVV10": 0, "energy_eV": {"r²SCAN+rVV10": 4.78, "RPBE": 3.09, "rev-vdW-DF2": 4.23}, "methods_on_the_sign": "they agree", "bonds_cut": {"Pd–Pd": 8, "Pd–Br": 2}, "atoms_tried": 1, "largest_move_of_the_rest_Å": 0.22, "doubts": ["Some of these results are doubtful; see the notes after them."], "notes_on_the_results": {"doubts": ["It's magnetic in r²SCAN+rVV10 (32.7 μB over all atoms) but hardly or not at all in RPBE, so that may be r²SCAN's known excess of magnetism.", "In r²SCAN+rVV10 the program warned of: unconfirmed state.", "In RPBE the program warned of: unconfirmed state.", "In rev-vdW-DF2 the program warned of: unconfirmed state."]}}, {"leaves_as": "PdBr₂(g)", "its_unpaired_electrons_in_r²SCAN+rVV10": 2, "energy_eV": {"r²SCAN+rVV10": 5.28, "RPBE": 2.26, "rev-vdW-DF2": 4.48}, "methods_on_the_sign": "they agree", "bonds_cut": {"Pd–Pd": 8, "Pd–Br": 6}, "its_ligands": "It had 2 of its 2 ligands already.", "atoms_tried": 1, "largest_move_of_the_rest_Å": 0.33, "doubts": ["Some of these results are doubtful; see the notes after them."], "notes_on_the_results": {"doubts": ["It's magnetic in r²SCAN+rVV10 (30.6 μB over all atoms) but hardly or not at all in RPBE, so that may be r²SCAN's known excess of magnetism.", "In r²SCAN+rVV10 the program warned of: unconfirmed state.", "In RPBE the program warned of: unconfirmed state.", "In rev-vdW-DF2 the program warned of: unconfirmed state."]}}], "from_the_starting_surface": [{"leaves_as": "Pd(g)", "its_unpaired_electrons_in_r²SCAN+rVV10": 0, "energy_eV": {"r²SCAN+rVV10": 5.07, "RPBE": 3.61, "rev-vdW-DF2": 4.66}, "methods_on_the_sign": "they agree", "bonds_cut": {"Pd–Pd": 8}, "atoms_tried": 1, "largest_move_of_the_rest_Å": 0.07, "doubts": ["Some of these results are doubtful; see the notes after them."], "notes_on_the_results": {"doubts": ["It's magnetic in r²SCAN+rVV10 (28.3 μB over all atoms) but hardly or not at all in RPBE, so that may be r²SCAN's known excess of magnetism.", "In r²SCAN+rVV10 the program warned of: unconfirmed state.", "In RPBE the program warned of: unconfirmed state.", "In rev-vdW-DF2 the program warned of: unconfirmed state."]}}]}, "the_modified_layer": {"about": "All in r²SCAN+rVV10, as means over each group. For the surface's own atoms, two numbers are the values before and after the modification. Bonds are judged by distance. A back bond joins two of the starting surface's atoms, other than H and terminal groups, and counts as broken once it's 25% longer or another atom has gone into it. ICOHP (more negative for a stronger covalent bond, and not a bond energy) and the bond order ICOBI come from our DFT code's own, still provisional projection, and compare only between bonds of the same elements. Bader's charges are left out where their basins are in doubt. Löwdin's depend on the projection, and show only trends.", "added_atoms": [{"atoms": "8 Br, bonded to 4 Pd", "height_over_those_Å": 1.81, "Bader_charge_e": -0.29, "Löwdin_charge_e": -0.22, "Br–Pd": {"length_Å": 2.656, "ICOHP_eV": -1.17, "ICOBI": 0.19}}], "lowest_and_highest_added_atom_over_the_starting_top_Å": [1.84, 1.85], "mean_distance_to_the_nearest_like_added_atom_Å": {"Br": 3.89}, "the_surface's_atoms": [{"atoms": "16 Pd, bonded to 2 Br of the added atoms", "rise_Å": 0.04, "Bader_charge_e": [-0.03, 0.14], "change_of_Löwdin_charge_e": 0.16, "size_of_the_Hirshfeld_moment_μB": [0.28, 0.44], "back_bonds_an_atom": {"before": 8.0, "kept": 8.0}, "kept_back_bonds": {"to": "Pd", "length_Å": [2.745, 2.756], "ICOHP_eV": [-0.94, -0.83], "ICOBI": [0.176, 0.151]}}], "broken_back_bonds_in_the_cell": 0, "the_cell's_net_and_summed_absolute_moments_μB": {"before": [28.15, 28.3], "after": [33.53, 33.5]}}, "levels_eV": {"work_function_before_and_after": {"r²SCAN+rVV10": [5.14, 5.25], "RPBE": [4.9, 4.95], "rev-vdW-DF2": [5.39, 5.25]}, "its_change": {"r²SCAN+rVV10": 0.12, "RPBE": 0.04, "rev-vdW-DF2": -0.14}}, "other_structures": {"others_that_r²SCAN+rVV10_relaxed_to_within_0.01_to_0.2_eV_a_cell": 0, "some_with_other_sites_or_bonds (which needn't be the next lowest)": [{"r²SCAN+rVV10_energy_above_this_one_eV_a_cell": 1.16, "added_atoms": "4 Br bonded to 3 Pd; 4 Br bonded to 4 Pd. Broken bonds of the surface's own: 8. New ones: 4."}]}, "structure": {"about": "Relaxed in r²SCAN+rVV10, in Cartesian Å, and without its 32 deepest atoms.", "cell": [[11.004, 0.0, 0.0], [0.0, 11.004, 0.0], [0.0, 0.0, 27.0]], "added": ["Br 5.51 8.26 11.60", "Br 5.50 2.76 11.60", "Br 11.00 8.26 11.60", "Br 0.01 2.75 11.60", "Br 8.25 5.50 11.60", "Br 2.75 0.00 11.60", "Br 2.75 5.51 11.60", "Br 8.25 0.01 11.60"], "others": ["Pd 6.88 1.38 9.80", "Pd 1.37 6.88 9.80", "Pd 4.13 6.88 9.80", "Pd 9.63 1.38 9.80", "Pd 1.38 9.63 9.80", "Pd 6.88 6.88 9.79", "Pd 4.13 1.38 9.79", "Pd 9.63 4.13 9.79", "Pd 1.38 1.38 9.79", "Pd 1.38 4.13 9.79", "Pd 6.88 4.13 9.79", "Pd 9.63 9.63 9.79", "Pd 6.88 9.63 9.79", "Pd 9.63 6.88 9.79", "Pd 4.13 4.13 9.79", "Pd 4.13 9.63 9.79", "Pd 2.75 5.50 7.88", "Pd 8.25 0.00 7.88", "Pd 0.00 8.25 7.88", "Pd 11.00 2.75 7.88", "Pd 5.50 2.75 7.88", "Pd 5.50 8.25 7.88", "Pd 2.75 0.00 7.88", "Pd 8.25 5.50 7.88", "Pd 2.75 8.25 7.79", "Pd 8.25 2.75 7.79", "Pd 0.00 5.50 7.79", "Pd 0.00 0.00 7.79", "Pd 5.50 0.00 7.79", "Pd 5.50 5.50 7.79", "Pd 2.75 2.75 7.79", "Pd 8.25 8.25 7.79", "Pd 9.63 4.13 5.89", "Pd 4.13 9.63 5.89", "Pd 1.38 9.63 5.89", "Pd 4.13 4.13 5.89", "Pd 6.88 4.13 5.89", "Pd 9.63 9.63 5.89", "Pd 1.38 4.13 5.89", "Pd 6.88 9.63 5.89", "Pd 4.13 6.88 5.89", "Pd 9.63 1.38 5.89", "Pd 1.38 6.88 5.89", "Pd 6.88 1.38 5.89", "Pd 9.63 6.88 5.89", "Pd 4.13 1.38 5.89", "Pd 1.38 1.38 5.89", "Pd 6.88 6.88 5.89"]}, "notes_on_the_results": {"doubts": ["It's magnetic in r²SCAN+rVV10 (33.5 μB over all atoms) but hardly or not at all in RPBE, so that may be r²SCAN's known excess of magnetism.", "In r²SCAN+rVV10 the program warned of: unconfirmed state.", "In RPBE the program warned of: unconfirmed state.", "In rev-vdW-DF2 the program warned of: unconfirmed state.", "Of the starting surface: It's magnetic in r²SCAN+rVV10 (28.3 μB over all atoms) but hardly or not at all in RPBE, so that may be r²SCAN's known excess of magnetism.", "Of the starting surface: In r²SCAN+rVV10 the program warned of: unconfirmed state.", "Of the starting surface: In RPBE the program warned of: unconfirmed state.", "Of the starting surface: In rev-vdW-DF2 the program warned of: unconfirmed state."]}, "run_times": ["r²SCAN+rVV10 relaxation of the starting surface in our DFT code, with other functionals' single points (80 atoms): 10,379 s on 16 vCPUs (Intel Xeon).", "r²SCAN+rVV10 relaxations of a gas in our DFT code, with other functionals' single points, 6 runs (1 to 3 atoms): 29 to 2,211 s each on 8 vCPUs (AMD EPYC, Intel Xeon).", "relaxations with the treatment undone, on the learned potential PET-MAD-S (1.6): 38 s on 32 vCPUs (AMD EPYC 9755).", "r²SCAN+rVV10 relaxations of the surfaces that products leave behind, in our DFT code, with other functionals' single points, 2 runs (79 to 85 atoms): 2,116 to 6,544 s each on 32 vCPUs (AMD EPYC, AMD EPYC 9755).", "basin hopping on the learned potentials PET-MAD-XS and PET-MAD-S (1.6), 2 runs (88 atoms): 1,098 to 1,128 s each on 16 vCPUs (AMD EPYC).", "r²SCAN+rVV10 relaxations of a coverage's candidates in our DFT code, with other functionals' single points (88 atoms): 11,893 s on 32 vCPUs (Intel Xeon).", "relaxations with a learned potential, and not DFT (88 atoms): 1 s on one shared H100."]}